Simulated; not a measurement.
{"formula": "BaSrCu2As4", "space_group": "Amm2", "property": "orbital make-up of the electronic states", "method": {"name": "r²SCAN, with Löwdin's projections of the states", "program": "our DFT code", "known_error": "In our tests on 61 crystals, our DFT code and VASP agreed within 0.05 eV on a centre and 1 point on a share nine times in ten, but another choice of orbitals often changes a share by 10 to 60% of itself, and typically moves a centre by 0.1 eV, or by 0.3 for an early metal's d and 0.7 for a metal's p."}, "notes": ["Our DFT code projects the states on free atoms' orbitals, made orthogonal by Löwdin's method, and our own script averages over energy, so counts and shares are approximate.", "A shell's centre is the mean energy of the middle 80% of its filled states, over all its element's atoms, and its marks are the means around their 10% and 90% points. Its count includes its share of the bonds, so a formally empty shell has one too.", "Energies are from the Fermi level, and states are counted down to −12 eV, or −17 for Ba 5p, As 4s and As 4p. A shell may have gaps between its marks, so its centre is a mean and needn't be a level. Weight in a distant band can pull a mark far out, and the centre too.", "Densities of states are of both spins, and are converged to about 5%, except beside narrow peaks and in dips. Those at the Fermi level are averaged over about 0.1 eV, so beside a steep edge they take in its tail.", "The rest of the states lies in shells that aren't named, such as most elements' outer s, or in no orbital, as between the atoms. Most metals' empty p shells aren't projected on, so their neighbours' counts and shares take in part of that weight.", "The empty d shells of Ba and Sr are projected on for the shares, and not for the counts.", "The d shells of Ba and Sr are wide enough to take in part of the neighbours' states, so their weight at the Fermi level can be too high.", "These states are calculated without spin–orbit coupling, which would split Ba 5p."], "values": {"filled_shells": {"Ba 5p": {"electrons_per_atom": 6.0, "centre_eV": -13.4, "lower_mark_eV": -13.9, "upper_mark_eV": -11.6}, "Cu 3d": {"electrons_per_atom": 9.7, "centre_eV": -3.21, "lower_mark_eV": -4.2, "upper_mark_eV": -2.0}, "As 4s": {"electrons_per_atom": 1.8, "centre_eV": -10.88, "lower_mark_eV": -12.9, "upper_mark_eV": -5.5}, "As 4p": {"electrons_per_atom": 4.0, "centre_eV": -3.08, "lower_mark_eV": -6.3, "upper_mark_eV": -0.8}}, "states_at_the_fermi_level_per_eV_per_atom": 0.27, "mean_states_per_eV_per_atom_in_ranges_from_the_fermi_level": {"−1.5 to 0 eV": 0.43, "−0.3 to 0 eV": 0.34, "0 to 0.3 eV": 0.27, "0 to 1.5 eV": 0.28}, "shares_at_the_fermi_level_percent": {"As 4p": 65, "Cu 3d": 13, "Ba 5d": 6, "As 4s": 6, "Sr 4d": 5, "the rest": 5}, "states_at_the_fermi_level_per_eV_per_atom_of_its_element": {"Ba 5d": 0.13, "Sr 4d": 0.12, "Cu 3d": 0.14, "As 4s": 0.031, "As 4p": 0.36}}, "structure": {"cell": {"a": 4.571, "b": 4.572, "c": 16.867}, "sites": [["Ba", "2a", 0, 0, 0], ["Sr", "2b", 0.5, 0, 0.2107], ["Cu", "2a", 0, 0, 0.788], ["Cu", "2b", 0.5, 0, 0.4179], ["As", "2a", 0, 0, 0.3528], ["As", "2a", 0, 0, 0.643], ["As", "2b", 0.5, 0, 0.5711], ["As", "2b", 0.5, 0, 0.8517]], "relaxed_in": "r²SCAN", "starting_structure": "a calculated one from the Open Quantum Materials Database"}, "ground_state": {"method": "r²SCAN", "program": "our DFT code", "energy_above_hull_meV_per_atom": 34, "magnetic_order": "none"}, "notes_on_the_results": {"notes": ["Within 1.5 eV of the Fermi level the density of states, per eV and atom and averaged over about 0.1 eV, is highest (0.62) at the lower end of that range. Within 1.5 eV of the Fermi level it is lowest (0.21) at +0.55 eV."]}, "run_times": {"this_property": ["Our DFT code, r²SCAN single point with density of states, 2 runs (8 atoms, 8×8×8 k-mesh, 15×15×15 k-mesh for the density of states): 67 to 78 s each on 16 vCPUs (AMD EPYC).", "Of these, the runs added for the analysis of the shells (methods run: r²SCAN) used 18 vCPU-minutes.", "Of these, the runs added for the analysis of the Fermi level (methods run: r²SCAN) used 21 vCPU-minutes.", "A calculation may also rest on runs that weren't added for it."]}}